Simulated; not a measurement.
{"formula": "LaNiIn4", "space_group": "Cmcm", "property": "core-level shift in X-ray photoemission", "of": {"line": "La 3d", "reference": "fcc lanthanum, in space group 225"}, "method": {"name": "r²SCAN without spin–orbit coupling, with a core electron lifted to the Fermi level on one atom in a supercell of 72 atoms, and the valence electrons relaxed (ΔSCF). Our own script subtracts the reference crystal's result", "program": "VASP 6.6.1", "known_error": "We have set no line of La against a measurement, and it may miss by more than other elements' did. In our tests on 43 lines of metals it missed the measured shifts by 0.3 eV on average, and Pd's and Pt's in intermetallics were about 0.6 too high."}, "notes": ["A real line of La is often split, since a hole can change the filling of the f shell or couple to it, and this gives only one energy for it. The shell needn't screen the hole here as it does in the reference, which can itself shift the line by 1 eV or more. In our tests, a second code's shift was 0.7 eV lower than VASP's for La in LaN, and 1.2 for Ce in CeO₂.", "A positive shift is a higher binding energy than the reference's. The initial-state part is from the level's depth in the ground state, and the screening part is positive where the hole is screened less well than in the reference. Satellites, vibrations and surfaces are left out.", "The level's depth is from the crystal's own cell, and the screening part from two runs of the supercell with the same settings, with the hole and without. There the hole's atom is a species of its own, and the others may have softer PAW files.", "The reference was calculated at its structure as relaxed in r²SCAN."], "values": {"binding_energy_shift_eV": 0.09, "initial_state_part_eV": 0.24, "screening_part_eV": -0.15, "counted_from": "the Fermi level", "reference_counted_from": "the Fermi level"}, "structure": {"cell": {"a": 4.497, "b": 16.949, "c": 7.24}, "sites": [["La", "4c", 0, 0.3831, 0.25], ["Ni", "4c", 0, 0.7263, 0.25], ["In", "4a", 0, 0, 0], ["In", "4c", 0, 0.5768, 0.25], ["In", "8f", 0, 0.1899, 0.0495]], "relaxed_in": "r²SCAN", "starting_structure": "a measured one from the Crystallography Open Database"}, "ground_state": {"method": "r²SCAN", "program": "our DFT code", "energy_above_hull_meV_per_atom": 0, "magnetic_order": "none"}, "notes_on_the_results": {"notes": ["Only the shift is given, since we have no measured line of the reference to set a scale."]}, "run_times": {"this_property": ["VASP, r²SCAN ground state with its core levels, 2 runs: 25 s (1 atom, 18×18×18 k-mesh) and 35 min (12 atoms, 360 k-points) on 16 vCPUs (AMD EPYC).", "VASP, r²SCAN ΔSCF core-level binding energy from a ground state and a core-hole run, 2 runs: 32 min (27 atoms, 3×3×3 k-mesh) and 3.4 h (72 atoms, 16 k-points) on 16 vCPUs.", "Together these used 73 vCPU-hours.", "Its runs, timed or not, include those on its reference."]}}